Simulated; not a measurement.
{"series": "The ions of TiCl₄₋ₙ(OH)ₙ, in the gas", "what_changes": "the number of Cl ligands that OH replaces, n", "about": "These values are gathered from the members' own records, and the series may have further members that aren't given here. A pair of members is compared in the methods that have both. The methods disagree on it if two put it in opposite orders, each by more than any stated margin, and it's otherwise too close to tell if one is within that margin. Signs are counted likewise. A percentage is null where the mean size is within the margin. Agreement between methods doesn't show that they're right.", "quantities": [{"quantity": "the vertical ionisation energy, in eV", "methods_and_checks": ["Single points in PySCF, in a triple-zeta basis with diffuse functions (quadruple zeta for CCSD(T)), on ωB97X-D3(BJ) structures, with a shared spin–orbit shift and, unless the value is vertical, zero-point energy. A member may never have been made. The check that follows covers only the members that are marked as within it. On 24 measured vertical ionisation energies of transition metals' compounds (d⁰ and d¹⁰ halides and oxides, metallocenes and two carbonyls), ωB97M-V is off by a mean of 0.22 eV (2.3%), which passes the limit of 5% that was set beforehand, as do its trends."], "members": [{"member": "TiCl4", "note": "It's within the check.", "ωB97M-V": 11.83, "PBE0-D3(BJ)": 11.47, "r²SCAN-D4": 11.17, "B2GP-PLYP-D3(BJ)": 11.67, "CCSD(T)": 11.81}, {"member": "TiCl3(OH)", "ωB97M-V": 11.54, "PBE0-D3(BJ)": 11.17, "r²SCAN-D4": 10.96, "B2GP-PLYP-D3(BJ)": 11.43, "CCSD(T)": 11.54}, {"member": "TiCl2(OH)2", "ωB97M-V": 11.29, "PBE0-D3(BJ)": 10.97, "r²SCAN-D4": 10.75, "B2GP-PLYP-D3(BJ)": 11.17, "CCSD(T)": 11.29}, {"member": "TiCl(OH)3", "ωB97M-V": 11.09, "PBE0-D3(BJ)": 10.84, "r²SCAN-D4": 10.59, "B2GP-PLYP-D3(BJ)": 10.99, "CCSD(T)": 11.07}, {"member": "Ti(OH)4", "ωB97M-V": 11.43, "PBE0-D3(BJ)": 11.03, "r²SCAN-D4": 10.61, "B2GP-PLYP-D3(BJ)": 11.45, "CCSD(T)": 11.48}], "agreement": {"margin": 0.05, "all methods": {"on_each_member's_sign": {"agree": 5, "disagree": 0}, "on_each_pair's_order": {"agree": 7, "disagree": 1, "too_close_to_tell": 2}}, "PBE0-D3(BJ) against ωB97M-V": {"on_each_member's_sign": {"agree": 5, "disagree": 0}, "on_each_pair's_order": {"agree": 10, "disagree": 0}, "mean_difference": -0.34, "mean_absolute_difference_as_percent_of_the_mean_size": 3.0, "mean_absolute_difference_in_changes_between_members_as_percent_of_their_mean_size": 20.2}, "r²SCAN-D4 against ωB97M-V": {"on_each_member's_sign": {"agree": 5, "disagree": 0}, "on_each_pair's_order": {"agree": 8, "disagree": 1, "too_close_to_tell": 1}, "mean_difference": -0.62, "mean_absolute_difference_as_percent_of_the_mean_size": 5.4, "mean_absolute_difference_in_changes_between_members_as_percent_of_their_mean_size": 43.9}, "B2GP-PLYP-D3(BJ) against ωB97M-V": {"on_each_member's_sign": {"agree": 5, "disagree": 0}, "on_each_pair's_order": {"agree": 9, "disagree": 0, "too_close_to_tell": 1}, "mean_difference": -0.094, "mean_absolute_difference_as_percent_of_the_mean_size": 0.9, "mean_absolute_difference_in_changes_between_members_as_percent_of_their_mean_size": 22.0}, "CCSD(T) against ωB97M-V": {"on_each_member's_sign": {"agree": 5, "disagree": 0}, "on_each_pair's_order": {"agree": 10, "disagree": 0}, "mean_difference": 0.002, "mean_absolute_difference_as_percent_of_the_mean_size": 0.2, "mean_absolute_difference_in_changes_between_members_as_percent_of_their_mean_size": 9.2}}}, {"quantity": "the adiabatic ionisation energy, in eV", "methods_and_checks": ["Single points in PySCF, in a triple-zeta basis with diffuse functions (quadruple zeta for CCSD(T)), on ωB97X-D3(BJ) structures, with a shared spin–orbit shift and, unless the value is vertical, zero-point energy. A member may never have been made. Each ion has the lowest form that any start reached. Other isomers weren't searched for, and may lie lower. The check that follows covers only the members that are marked as within it. On 23 measured adiabatic ionisation energies of transition metals' compounds (small oxides, carbonyls, Cp compounds and three monofluorides), ωB97M-V is off by a mean of 0.22 eV (2.9%), which passes the limit of 5% that was set beforehand, as do its trends."], "members": [{"member": "TiCl4", "ωB97M-V": 11.32, "PBE0-D3(BJ)": 11.15, "r²SCAN-D4": 11.11, "B2GP-PLYP-D3(BJ)": 11.29, "CCSD(T)": 11.39}, {"member": "TiCl3(OH)", "ωB97M-V": 10.94, "PBE0-D3(BJ)": 10.78, "r²SCAN-D4": 10.76, "B2GP-PLYP-D3(BJ)": 10.92, "CCSD(T)": 11.03}, {"member": "TiCl2(OH)2", "ωB97M-V": 10.54, "PBE0-D3(BJ)": 10.39, "r²SCAN-D4": 10.38, "B2GP-PLYP-D3(BJ)": 10.52, "CCSD(T)": 10.63}, {"member": "TiCl(OH)3", "ωB97M-V": 10.5, "PBE0-D3(BJ)": 10.34, "r²SCAN-D4": 10.28, "B2GP-PLYP-D3(BJ)": 10.49, "CCSD(T)": 10.59}, {"member": "Ti(OH)4", "ωB97M-V": 10.37, "PBE0-D3(BJ)": 10.25, "r²SCAN-D4": 10.19, "B2GP-PLYP-D3(BJ)": 10.34, "CCSD(T)": 10.42}], "agreement": {"margin": 0.05, "all methods": {"on_each_member's_sign": {"agree": 5, "disagree": 0}, "on_each_pair's_order": {"agree": 9, "disagree": 0, "too_close_to_tell": 1}}, "PBE0-D3(BJ) against ωB97M-V": {"on_each_member's_sign": {"agree": 5, "disagree": 0}, "on_each_pair's_order": {"agree": 9, "disagree": 0, "too_close_to_tell": 1}, "mean_difference": -0.152, "mean_absolute_difference_as_percent_of_the_mean_size": 1.4, "mean_absolute_difference_in_changes_between_members_as_percent_of_their_mean_size": 4.7}, "r²SCAN-D4 against ωB97M-V": {"on_each_member's_sign": {"agree": 5, "disagree": 0}, "on_each_pair's_order": {"agree": 9, "disagree": 0, "too_close_to_tell": 1}, "mean_difference": -0.19, "mean_absolute_difference_as_percent_of_the_mean_size": 1.8, "mean_absolute_difference_in_changes_between_members_as_percent_of_their_mean_size": 6.4}, "B2GP-PLYP-D3(BJ) against ωB97M-V": {"on_each_member's_sign": {"agree": 5, "disagree": 0}, "on_each_pair's_order": {"agree": 9, "disagree": 0, "too_close_to_tell": 1}, "mean_difference": -0.022, "mean_absolute_difference_as_percent_of_the_mean_size": 0.2, "mean_absolute_difference_in_changes_between_members_as_percent_of_their_mean_size": 2.1}, "CCSD(T) against ωB97M-V": {"on_each_member's_sign": {"agree": 5, "disagree": 0}, "on_each_pair's_order": {"agree": 9, "disagree": 0, "too_close_to_tell": 1}, "mean_difference": 0.078, "mean_absolute_difference_as_percent_of_the_mean_size": 0.7, "mean_absolute_difference_in_changes_between_members_as_percent_of_their_mean_size": 4.3}}}, {"quantity": "the adiabatic electron affinity, in eV", "methods_and_checks": ["Single points in PySCF, in a triple-zeta basis with diffuse functions (quadruple zeta for CCSD(T)), on ωB97X-D3(BJ) structures, with a shared spin–orbit shift and, unless the value is vertical, zero-point energy. A member may never have been made. Each ion has the lowest form that any start reached. Other isomers weren't searched for, and may lie lower. The check that follows covers only the members that are marked as within it. On 36 measured adiabatic electron affinities of transition metals' compounds (mostly oxides and carbonyls, with only two halides), ωB97M-V is off by a mean of 0.20 eV (9.8%), which passes the limit of 12% that was set beforehand, as do its trends."], "members": [{"member": "TiCl4", "note": "ωB97M-V is 0.38 eV from CCSD(T) for this value, so the main value is unsure. CCSD(T) is unsure, since its triples move it by 0.69 eV for this value.", "ωB97M-V": 3.11, "PBE0-D3(BJ)": 2.84, "r²SCAN-D4": 2.45, "B2GP-PLYP-D3(BJ)": 2.64, "CCSD(T)": 2.73}, {"member": "TiCl3(OH)", "note": "CCSD(T) is unsure, since its triples move it by 0.60 eV for this value.", "ωB97M-V": 2.57, "PBE0-D3(BJ)": 2.32, "r²SCAN-D4": 1.95, "B2GP-PLYP-D3(BJ)": 2.2, "CCSD(T)": 2.26}, {"member": "TiCl2(OH)2", "ωB97M-V": 2.02, "PBE0-D3(BJ)": 1.79, "r²SCAN-D4": 1.44, "B2GP-PLYP-D3(BJ)": 1.71, "CCSD(T)": 1.76}, {"member": "TiCl(OH)3", "ωB97M-V": 1.28, "PBE0-D3(BJ)": 1.08, "r²SCAN-D4": 0.74, "B2GP-PLYP-D3(BJ)": 1.03, "CCSD(T)": 1.07}, {"member": "Ti(OH)4", "ωB97M-V": 0.51, "PBE0-D3(BJ)": 0.31, "r²SCAN-D4": 0.03, "B2GP-PLYP-D3(BJ)": 0.32, "CCSD(T)": 0.36}], "agreement": {"margin": 0.05, "all methods": {"on_each_member's_sign": {"agree": 4, "disagree": 0, "too_close_to_tell": 1}, "on_each_pair's_order": {"agree": 10, "disagree": 0}}, "PBE0-D3(BJ) against ωB97M-V": {"on_each_member's_sign": {"agree": 5, "disagree": 0}, "on_each_pair's_order": {"agree": 10, "disagree": 0}, "mean_difference": -0.23, "mean_absolute_difference_as_percent_of_the_mean_size": 12.1, "mean_absolute_difference_in_changes_between_members_as_percent_of_their_mean_size": 2.9}, "r²SCAN-D4 against ωB97M-V": {"on_each_member's_sign": {"agree": 4, "disagree": 0, "too_close_to_tell": 1}, "on_each_pair's_order": {"agree": 10, "disagree": 0}, "mean_difference": -0.576, "mean_absolute_difference_as_percent_of_the_mean_size": 30.3, "mean_absolute_difference_in_changes_between_members_as_percent_of_their_mean_size": 6.8}, "B2GP-PLYP-D3(BJ) against ωB97M-V": {"on_each_member's_sign": {"agree": 5, "disagree": 0}, "on_each_pair's_order": {"agree": 10, "disagree": 0}, "mean_difference": -0.318, "mean_absolute_difference_as_percent_of_the_mean_size": 16.8, "mean_absolute_difference_in_changes_between_members_as_percent_of_their_mean_size": 10.5}, "CCSD(T) against ωB97M-V": {"on_each_member's_sign": {"agree": 5, "disagree": 0}, "on_each_pair's_order": {"agree": 10, "disagree": 0}, "mean_difference": -0.262, "mean_absolute_difference_as_percent_of_the_mean_size": 13.8, "mean_absolute_difference_in_changes_between_members_as_percent_of_their_mean_size": 8.6}}}, {"quantity": "the peak of the total cross section for ionisation by electrons, in Å²", "methods_and_checks": ["The binary-encounter-Bethe (BEB) model, on PySCF's Hartree–Fock orbitals with its threshold moved to DFT's ionisation energy, or on G₀W₀'s levels from ωB97X-D3(BJ). Both have core potentials beyond Ne. On 1 measured peak cross section of a transition metal's compound, BEB on Hartree–Fock's levels is off by 0.30 Å² (2.0%), but that is too few to judge."], "members": [{"member": "TiCl4", "BEB on Hartree–Fock's levels": 14.7, "BEB on G₀W₀'s levels": 16.5}, {"member": "TiCl3(OH)", "BEB on Hartree–Fock's levels": 13.3, "BEB on G₀W₀'s levels": 15.4}, {"member": "TiCl2(OH)2", "BEB on Hartree–Fock's levels": 12.3, "BEB on G₀W₀'s levels": 14.3}, {"member": "TiCl(OH)3", "BEB on Hartree–Fock's levels": 11.3, "BEB on G₀W₀'s levels": 13.1}, {"member": "Ti(OH)4", "BEB on Hartree–Fock's levels": 10.4, "BEB on G₀W₀'s levels": 11.9}], "agreement": {"BEB on G₀W₀'s levels against BEB on Hartree–Fock's levels": {"on_each_member's_sign": {"agree": 5, "disagree": 0}, "on_each_pair's_order": {"agree": 10, "disagree": 0}, "mean_difference": 1.84, "mean_absolute_difference_as_percent_of_the_mean_size": 14.8, "mean_absolute_difference_in_changes_between_members_as_percent_of_their_mean_size": 13.2}}}, {"quantity": "the mean static electronic polarisability, in Å³", "methods_and_checks": ["ωB97M-V without its VV10 term, in PySCF, with all electrons in x2c-TZVPPall and diffuse functions. The polarisability is the electronic part alone, from the dipole in small static fields. The check that follows covers only the members that are marked as within it. On 16 measured polarisabilities (of hydrides, halides, three metallocenes and OsO4), ωB97M-V is off by a mean of 0.31 Å³ (3.6%), which passes the limit of 6% that was set beforehand, as do its trends."], "members": [{"member": "TiCl4", "ωB97M-V": 13.9}, {"member": "TiCl3(OH)", "ωB97M-V": 12.4}, {"member": "TiCl2(OH)2", "ωB97M-V": 11.0}, {"member": "TiCl(OH)3", "ωB97M-V": 9.49}, {"member": "Ti(OH)4", "ωB97M-V": 8.0}]}]}